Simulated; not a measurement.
{"formula": "Zr6Co5Ru", "space_group": "Cmmm", "property": "magnetic moments under pressure", "method": {"name": "r²SCAN, from cells of slightly less and more volume with the shape and atoms relaxed, at 0 K", "program": "dft", "known_error": "In our tests of r²SCAN on three strongly magnetic metals, the net moment's fall with pressure was within 12% of the measured one in two of them, but three times too small in YFe₂, and in 29 crystals whose d ln m/d ln V was 1 or more, another meta-GGA found no magnetic order in half, and typically differed by a factor of two in the rest."}, "notes": ["The remaining notes are on the crystal's structure and ground state.", "r²SCAN puts the magnetic metals Cr, Fe and Co too low in energy beside many of their compounds, so one that has been made can seem unstable, most of all where that element is among its competing phases.", "r²SCAN can give a metal moments that are too large, or that the real one lacks, and can choose the wrong order."], "structure": {"cell": {"a": 4.554, "b": 13.683, "c": 6.425}, "sites": [["Zr", "4k", 0, 0, 0.248], ["Zr", "8n", 0, 0.3325, 0.2491], ["Co", "2b", 0.5, 0, 0], ["Co", "4i", 0, 0.1656, 0], ["Co", "4j", 0, 0.1671, 0.5], ["Ru", "2c", 0.5, 0, 0.5]], "relaxed_in": "r²SCAN", "starting_structure": "a calculated one from the Alexandria database"}, "values": {"log_moment_slope_with_log_volume": 1.81, "hydrostatic_bulk_modulus_GPa": 141}, "ground_state": {"method": "r²SCAN", "program": "dft", "energy_above_hull_meV_per_atom": 7, "magnetic_order": "ferromagnetic"}, "notes_on_the_results": {"notes": ["With 2% less and more volume (steps of 0.02 in ln V), and the shape and atoms relaxed, in the same magnetic order, the pressure changes by +2.93 and −2.71 GPa, which is a bulk modulus of 141 GPa. Each 1% of volume changes a by 0.32%, b by 0.33% and c by 0.35%.", "The integral of the spin density's size, which is 0.87 μB per atom, changes by −3.61% when squeezed and by +3.62% when stretched, so d ln m/d ln V is 1.81. The net moment changes by +0.007 and −0.010 μB per formula unit."]}, "run_times": {"this_property": ["r²SCAN relaxation in a fixed cell, 6 runs (12 atoms, 432 k-points, spin-polarised): from 29 s (1 step) to 68 s (3 steps) on 16 vCPUs (Intel Xeon), summing to 5.2 min."]}}